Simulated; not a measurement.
{"formula": "NaSH", "space_group": "P2_1/m", "property": "electric field gradients and quadrupole couplings", "method": {"name": "r²SCAN", "program": "dft", "known_error": "In our tests on 74 crystals, 83 quadrupole couplings of various elements lay typically 10% from the measured ones, and within 25% four times in five, though small ones can be far off."}, "notes": ["The gradients are for atoms at rest. Vzz is the tensor's principal value of largest size. A coupling is the size of eQVzz/h, for the isotope's tabulated quadrupole moment Q (Stone, IAEA, INDC(NDS)-0833, 2021).", "Our tests had no ²H.", "The remaining notes are on the crystal's structure and ground state.", "The gap in r²SCAN is typically 20 to 30% too narrow, by our tests."], "values": {"sites": {"Na": {"Vzz_1e21_V_per_m2": -0.085, "asymmetry": 0.37, "Vzz_axis": "at 83° to the line to its nearest atom, an H", "isotope": "23Na", "quadrupole_coupling_size_MHz": 0.213, "highest_NQR_line_MHz": 0.109}, "H": {"Vzz_1e21_V_per_m2": 2.2, "asymmetry": 0.01, "isotope": "2H", "quadrupole_coupling_size_MHz": 0.152, "highest_NQR_line_MHz": 0.114}, "S": {"Vzz_1e21_V_per_m2": 18.2, "asymmetry": 0.0, "isotope": "33S", "quadrupole_coupling_size_MHz": 30.6, "highest_NQR_line_MHz": 15.3}}}, "structure": {"cell": {"a": 3.916, "b": 4.448, "c": 5.937, "beta": 99.85}, "sites": [["Na", "2e", 0.2374, 0.25, 0.2669], ["H", "2e", 0.5482, 0.25, 0.8965], ["S", "2e", 0.244, 0.25, 0.7513]], "relaxed_in": "r²SCAN", "starting_structure": "a calculated one from the Materials Project"}, "ground_state": {"method": "r²SCAN", "program": "dft", "energy_above_hull_meV_per_atom": 0, "magnetic_order": "none"}, "run_times": {"this_property": ["r²SCAN single point with electric field gradients (6 atoms, 400 k-points): 5 s on 4 vCPUs (AMD EPYC)."]}}